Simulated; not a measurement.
{"formula": "MgNi3B", "space_group": "Pm-3m", "property": "relaxed structure and formation energy", "method": {"name": "r²SCAN", "program": "dft", "known_error": "On magnetic metals in our tests, it missed measured formation enthalpies by 0.08 eV per atom and volumes by 2% on average. Its competing phases and elements may have used any of our builds. Put on one zero, their energies agreed within 0.13 meV per atom in nine of ten, but about one magnetic run in fifty ended in another state."}, "notes": ["A learned potential took the relaxation's first steps, and DFT finished it. No distortion of lower symmetry was looked for, except any that an order of spins or orbitals brings, so the crystal may be unstable against one.", "The hull is built from a list of measured and predicted phases of these elements, in the same method. Most of those were relaxed by a learned potential and then loosely by DFT, which in a few left the potential's cell as it was.", "In our tests the cohesive energies of 22 transition metals missed by 0.4 eV per atom on average, and a compound carries its elements' errors in proportion.", "The states at the Fermi level are averaged over about 0.1 eV.", "The formation energy is relative to hcp Mg, ferromagnetic fcc Ni and α-rhombohedral B.", "Our list of phases has no other structure of this formula, so none was compared.", "The relaxed crystal is itself among the listed phases, one from the Materials Project."], "caution": "Some of these results are doubtful; see the notes after them.", "structure": {"cell": {"a": 3.827}, "sites": [["Mg", "1a", 0, 0, 0], ["Ni", "3c", 0, 0.5, 0.5], ["B", "1b", 0.5, 0.5, 0.5]], "relaxed_in": "r²SCAN", "before_relaxation": {"source": "a calculated one from the Open Quantum Materials Database", "space_group": "R3m", "cell": {"a": 5.527, "c": 6.52}, "sites": [["Mg", "3a", 0, 0, 0], ["Ni", "9b", 0.1587, 0.8413, 0.3437], ["B", "3a", 0, 0, 0.5319]]}}, "values": {"formation_energy_eV_per_atom": -0.233, "energy_above_hull_meV_per_atom": 74, "cohesive_energy_eV_per_atom": 4.6, "band_gap_eV": 0.0, "states_at_fermi_level_per_eV_per_atom": 0.63, "unenhanced_sommerfeld_coefficient_mJ_per_K2_per_mol_of_atoms": 1.49, "density_g_per_cm3": 6.26, "volume_Å3_per_atom": 11.21, "magnetic_order": "ferromagnetic", "kind_of_order_is_decided_in_this_method": false, "net_moment_μB_per_formula_unit": 0.55, "dimensions_of_bonding": 3, "is_polar": false, "nearest_neighbours_Å": {"Ni–B": 1.91, "Mg–Ni": 2.71}, "neighbours": {"Mg": "12 Ni at 2.71 Å [cuboctahedron]", "Ni": "2 B at 1.91 Å (180° apart), 4 Mg at 2.71 Å and 8 Ni at 2.71 Å", "B": "6 Ni at 1.91 Å [BNi₆ octahedron]"}, "shortest_distances_of_other_pairs_Å": {"Mg–Mg": 3.83}, "lowest_mixture_of_other_formulas": [{"formula": "Mg3Ni7B2", "space_group": "R-3m", "share_of_atoms": 0.6, "formation_energy_eV_per_atom": -0.296, "structure_is_by_analogy": true}, {"formula": "Mg3Ni20B6", "space_group": "Fm-3m", "share_of_atoms": 0.264, "formation_energy_eV_per_atom": -0.289, "structure_is_from": "the Materials Project"}, {"formula": "MgNi3B2", "space_group": "P6_422", "share_of_atoms": 0.136, "formation_energy_eV_per_atom": -0.393, "structure_is_from": "the Materials Project"}], "energy_above_that_mixture_meV_per_atom": 74}, "notes_on_the_results": {"notes": ["The crystal's relaxation began in space group R3m with 5 atoms in the primitive cell, and ended within 0.03 Å of the higher symmetry of space group Pm-3m.", "The magnetic order is undecided, since the lowest states are too close to rank with confidence. DFT often gives a metal weak moments that the real one lacks, so this one's may not be real."]}, "run_times": {"relaxation_and_ground_state": ["The learned potential PET-OMat, first guess at the structure, which DFT may not use (5 atoms): 9 s on 4 vCPUs (Intel Xeon).", "r²SCAN single point, 15 runs: from 6 s (5 atoms, 9×9×9 k-mesh, light settings) to 37 s (5 atoms, 9×9×9 k-mesh, spin-polarised, light settings) on 4 vCPUs (Intel Xeon), summing to 3.6 min.", "r²SCAN single point, 3 runs (10 atoms, 432 k-points, spin-polarised, light settings): 16 to 21 s each on 16 vCPUs (Intel Xeon), summing to 54 s.", "r²SCAN relaxation, 4 runs (5 atoms, 686 k-points): from 16 s to 18 s (both of those: 7 steps) on 4 vCPUs (Intel Xeon), summing to 69 s.", "r²SCAN relaxation, 5 runs (5 atoms): from 7 s (686 k-points, spin-polarised, 5 steps) to 17 s (1,458 k-points, spin-polarised, 4 steps) on 16 vCPUs, summing to 58 s.", "r²SCAN single point with band energies (5 atoms, 1,458 k-points, bands at 371 k-points, spin-polarised): 8 s on 16 vCPUs (AMD EPYC).", "Together these used 52 vCPU-minutes."]}}